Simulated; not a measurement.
{"formula": "HgCN2", "space_group": "P2_1/c", "property": "band gap under pressure", "method": {"name": "r²SCAN+rVV10, from cells of slightly less and more volume with the shape and atoms relaxed, at 0 K", "program": "dft", "known_error": "In our tests of r²SCAN on nine mostly stiff crystals without moments, the gap's dE/d ln V was on average 1.0 eV from the measured one and its dE/dP 7 meV per GPa, though a soft crystal's error per GPa can be many times that."}, "notes": ["Its molecules, chains or layers are only weakly bound to one another, so the modulus, and any slope per GPa, is rough.", "The slopes leave out spin–orbit coupling, which can change them.", "The remaining notes are on the crystal's structure and ground state.", "The gap in r²SCAN+rVV10 is typically 20 to 30% too narrow, by our tests."], "caution": "Some of these results are doubtful; see the notes after them.", "structure": {"cell": {"a": 5.488, "b": 6.997, "c": 6.724, "beta": 111.48}, "sites": [["Hg", "4e", 0.0075, 0.1138, 0.2557], ["C", "4e", 0.434, 0.6386, 0.7753], ["N", "4e", 0.1835, 0.6385, 0.7086], ["N", "4e", 0.3344, 0.1365, 0.6702]], "relaxed_in": "r²SCAN+rVV10", "starting_structure": "a calculated one from the Materials Project"}, "values": {"gap_slope_with_pressure_meV_per_GPa": -13.9, "gap_slope_with_log_volume_eV": 0.51, "least_direct_gap_slope_with_log_volume_eV": 1.28, "hydrostatic_bulk_modulus_GPa": 36.7}, "ground_state": {"method": "r²SCAN+rVV10", "program": "dft", "energy_above_hull_meV_per_atom": 439, "band_gap_eV": 2.2, "band_gap_with_spin_orbit_eV": 2.19, "magnetic_order": "none"}, "notes_on_the_results": {"notes": ["With 2% less and more volume (steps of 0.02 in ln V), and the shape and atoms relaxed, the pressure changes by +0.79 and −0.68 GPa, which is a bulk modulus of 36.7 GPa. Each 1% of volume changes a by 0.11%, b by 0.08% and c by 0.85%, and the angles too.", "The r²SCAN+rVV10 gap changes by −10 meV when squeezed and by +10 meV when stretched, so dE/d ln V is 0.51 eV and dE/dP is −13.9 meV per GPa.", "The least direct gap changes by −26 meV when squeezed and by +25 meV when stretched, so its dE/d ln V is 1.28 eV and its dE/dP is −34.9 meV per GPa.", "A slope of under 1 eV in the volume is within the method's error, so even its sign is unsure.", "The remaining notes are on the crystal's structure and ground state.", "Another structure of this formula, one from the Materials Project in space group Pbca, lies 29 meV per atom below the crystal."]}, "run_times": {"this_property": ["r²SCAN+rVV10 relaxation in a fixed cell, 9 runs (16 atoms, 168 k-points): from 9 s (1 step) to 42 s (8 steps) on 16 vCPUs (AMD EPYC), summing to 4.1 min.", "r²SCAN+rVV10 single point with band energies, 3 runs (16 atoms): from 6 s (48 k-points, bands at 72 k-points) to 10 s (40 k-points, bands at 72 k-points) on 16 vCPUs, summing to 22 s.", "Together these used 72 vCPU-minutes."]}}